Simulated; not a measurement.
{"formula": "SrRuF6", "space_group": "P-1", "property": "phonon spectrum", "method": {"name": "harmonic phonons by finite displacements in r²SCAN", "program": "The DFT code for the forces and phonopy 4.13 for the interpolation, with our own scripts for the force constants and sums", "known_error": "In our tests of r²SCAN on magnetic insulators, mostly with a U, the highest optical frequency at Γ, without any longitudinal shift, was typically 1% from the measured one and at worst 35% (17 crystals), and the entropy, which lacks the spins' part, up to 22% too low (4)."}, "notes": ["The force constants are from frozen waves at 8 distinct wavevectors, on a superlattice that is at least 9 Å across.", "The LO–TO splitting is from Born charges and ε∞ found by perturbation theory with PBEsol+U, on the crystal as relaxed in PBEsol+U, with a U of 3.5 eV on Ru, so the longitudinal modes and the highest frequency are less sure than the rest.", "The optical frequencies at Γ are without the shift of the longitudinal modes.", "On a superlattice under 10 Å across the displacements may be off by 5% or more, since it has few of the long waves on which they rest.", "The sums over the modes are given whether or not the crystal survives to each temperature, and leave out anharmonicity, thermal expansion and the spins' part.", "An instability between the calculated wavevectors could be missed, as could a weak one to a uniform strain.", "The Debye temperature is that of a Debye spectrum with the same mean frequency, and can lie far from the usual one, which rests on the sound waves.", "The dispersion's lines are in the reciprocal axes of the conventional cell, and run from Γ up to the wave that doubles the primitive cell. A point with * is interpolated, which is least sure for the lowest branches, and can make a real mode imaginary. At ζ = 0 the longitudinal modes have their shift for that direction. On a superlattice under 10 Å across, a low mode with * can be off by half or more, as one was in our test of HfVGe.", "Wavevectors q are in the reciprocal axes of the conventional cell.", "The remaining notes are on the crystal's structure and ground state.", "r²SCAN can choose the wrong magnetic order, or give one to a crystal that really has none."], "caution": "The crystal's structure or ground state is in some doubt; see the notes after the results.", "values": {"has_imaginary_modes": false, "highest_frequency_cm-1": 673, "optical_frequencies_at_gamma_cm-1": [91, 97, 101, 122, 142, 159, 212, 217, 232, 241, 251, 261, 264, 274, 322, 525, 537, 539, 543, 589, 620], "highest_longitudinal_frequency_at_gamma_cm-1": 672, "frequencies_at_zone_boundary_cm-1": {"q = (0, 1/2, 0)": [57, 69, 82, 97, 102, 130, 131, 143, 154, 204, 213, 226, 239, 250, 270, 272, 288, 330, 505, 536, 538, 579, 607, 661], "q = (1/2, 0, 0)": [63, 70, 77, 82, 100, 129, 130, 140, 161, 199, 220, 228, 232, 251, 262, 283, 293, 334, 513, 528, 538, 576, 612, 671], "q = (0, 0, 1/2)": [65, 66, 81, 91, 105, 119, 123, 144, 157, 202, 212, 226, 245, 262, 268, 271, 287, 326, 509, 526, 560, 586, 612, 643], "q = (1/2, 0, 1/2)": [67, 68, 77, 79, 95, 128, 129, 138, 167, 196, 199, 231, 245, 251, 260, 263, 296, 335, 502, 536, 554, 584, 609, 644], "q = (0, 1/2, 1/2)": [70, 75, 78, 93, 95, 120, 129, 137, 166, 200, 209, 229, 229, 246, 263, 268, 299, 328, 506, 540, 548, 589, 604, 639], "q = (1/2, 1/2, 1/2)": [72, 95, 96, 105, 113, 115, 122, 123, 181, 183, 197, 216, 220, 232, 249, 285, 296, 349, 543, 545, 550, 554, 603, 616], "q = (1/2, 1/2, 0)": [74, 78, 90, 92, 96, 121, 130, 137, 159, 197, 204, 220, 234, 240, 262, 276, 304, 329, 519, 538, 557, 594, 615, 616]}, "dispersion_cm-1": {"(ζ, 0, 0)": {"ζ = 0": [0, 0, 0, 95, 101, 103, 142, 159, 169, 212, 222, 234, 241, 251, 261, 264, 284, 323, 525, 539, 543, 552, 620, 659], "ζ = 1/8*": [20, 25, 40, 93, 100, 106, 135, 158, 168, 211, 223, 234, 242, 246, 259, 271, 285, 325, 524, 536, 540, 559, 618, 661], "ζ = 1/4*": [38, 49, 76, 88, 94, 115, 123, 156, 166, 208, 220, 234, 239, 248, 257, 278, 287, 329, 519, 531, 539, 568, 615, 665], "ζ = 3/8*": [54, 69, 79, 83, 105, 111, 128, 149, 163, 201, 220, 230, 234, 251, 260, 282, 291, 333, 515, 528, 538, 574, 613, 669], "ζ = 1/2": [63, 70, 77, 82, 100, 129, 130, 140, 161, 199, 220, 228, 232, 251, 262, 283, 293, 334, 513, 528, 538, 576, 612, 671]}, "(0, ζ, 0)": {"ζ = 0": [0, 0, 0, 92, 101, 108, 142, 159, 171, 212, 220, 232, 242, 251, 264, 266, 275, 326, 525, 539, 543, 563, 620, 647], "ζ = 1/8*": [19, 24, 40, 90, 106, 107, 142, 151, 171, 212, 222, 233, 237, 253, 257, 273, 278, 326, 521, 538, 542, 566, 617, 650], "ζ = 1/4*": [36, 47, 77, 85, 105, 114, 137, 141, 167, 209, 221, 232, 235, 248, 262, 273, 285, 327, 514, 538, 541, 572, 613, 655], "ζ = 3/8*": [50, 66, 79, 102, 107, 110, 133, 145, 159, 205, 216, 229, 238, 248, 268, 273, 288, 329, 507, 537, 539, 577, 609, 660], "ζ = 1/2": [57, 69, 82, 97, 102, 130, 131, 143, 154, 204, 213, 226, 239, 250, 270, 272, 288, 330, 505, 536, 538, 579, 607, 661]}, "(0, 0, ζ)": {"ζ = 0": [0, 0, 0, 95, 101, 108, 142, 159, 172, 212, 217, 233, 242, 251, 262, 264, 274, 325, 525, 537, 543, 584, 620, 630], "ζ = 1/8*": [21, 23, 36, 93, 104, 108, 139, 157, 169, 210, 219, 232, 243, 253, 262, 263, 277, 325, 521, 535, 547, 584, 618, 633], "ζ = 1/4*": [39, 45, 69, 88, 106, 110, 130, 153, 164, 207, 220, 227, 245, 259, 263, 264, 282, 325, 515, 531, 554, 585, 615, 637], "ζ = 3/8*": [54, 64, 80, 97, 100, 108, 130, 146, 159, 203, 216, 226, 245, 262, 266, 268, 285, 326, 510, 528, 558, 586, 612, 641], "ζ = 1/2": [65, 66, 81, 91, 105, 119, 123, 144, 157, 202, 212, 226, 245, 262, 268, 271, 287, 326, 509, 526, 560, 586, 612, 643]}}, "density_of_states": {"bin_width_cm-1": 40, "percent_of_modes": [1, 8, 15, 12, 4, 14, 11, 6, 4, 0, 0, 0, 4, 8, 5, 7, 2]}, "mean_frequency_cm-1": 278, "mean_frequency_by_element_cm-1": {"Sr": 103, "Ru": 275, "F": 307}, "debye_temperature_of_the_mean_frequency_K": 533, "widest_gap_cm-1": 148, "branch_groups": [{"branches": 17, "range_cm-1": [0, 304], "kinetic_energy_percent": {"F": 71, "Sr": 18, "Ru": 12}}, {"branches": 1, "range_cm-1": [322, 349], "kinetic_energy_percent": {"F": 85, "Ru": 15}}, {"branches": 6, "range_cm-1": [497, 673], "kinetic_energy_percent": {"F": 85, "Ru": 15}}], "zero_point_energy_meV_per_atom": 51.7, "vibrational_free_energy_meV_per_atom": {"50 K": 51, "100 K": 49, "200 K": 35, "298 K": 12, "600 K": -96, "1000 K": -297}, "vibrational_entropy_J_per_K_mol_atoms": {"50 K": 2.5, "100 K": 8.1, "200 K": 18.2, "298 K": 26.0, "600 K": 41.7, "1000 K": 54.0}, "isochoric_heat_capacity_J_per_K_mol_atoms": {"50 K": 5.1, "100 K": 11.3, "200 K": 17.8, "298 K": 20.8, "600 K": 23.7, "1000 K": 24.5}, "isochoric_specific_heat_at_298_K_J_per_g_K": 0.55, "mean_on_site_force_constant_N_per_m": {"Sr": 65, "Ru": 725, "F": 141}, "rms_displacement_along_one_axis_at_298_K_Å": {"Sr": 0.107, "Ru": 0.083, "F": 0.122}, "rms_displacement_along_one_axis_at_0_K_Å": {"Sr": 0.046, "Ru": 0.035, "F": 0.066}, "rms_displacement_by_axis_at_298_K_Å": {"Sr": {"a": 0.106, "b": 0.105, "c": 0.115}, "Ru": {"a": 0.083, "b": 0.083, "c": 0.085}, "F": {"a": 0.122, "b": 0.12, "c": 0.125}}}, "structure": {"cell": {"a": 4.637, "b": 4.672, "c": 4.894, "alpha": 97.51, "beta": 97.85, "gamma": 98.33}, "sites": [["Sr", "1a", 0, 0, 0], ["Ru", "1h", 0.5, 0.5, 0.5], ["F", "2i", 0.1634, 0.2628, 0.573], ["F", "2i", 0.2541, 0.5612, 0.1649], ["F", "2i", 0.4369, 0.8401, 0.7456]], "relaxed_in": "r²SCAN", "starting_structure": "a calculated one from the Open Quantum Materials Database"}, "ground_state": {"method": "r²SCAN", "program": "dft", "energy_above_hull_meV_per_atom": 0, "magnetic_order": "ferromagnetic", "kind_of_order_is_decided_in_this_method": false}, "notes_on_the_results": {"notes": ["The zone's boundary is listed only where a wave doubles the cell. The softest mode there has 55% of its kinetic energy on F and 45% on Ru. F moves furthest.", "The forces are those of its calculated ferromagnetic order at 0 K.", "The remaining notes are on the crystal's structure and ground state.", "The crystal's relaxation began in space group R-3 with 8 atoms in the primitive cell, and didn't keep that symmetry.", "The magnetic order is undecided, since the lowest states are too close to rank with confidence.", "Without a U, the gap in r²SCAN of a compound with moments on an open d shell can be several times too narrow.", "The ground state leaves out spin–orbit coupling, which is strong on Ru, and can change or remove the moments, and with them the order and any gap."]}, "run_times": {"this_property": ["r²SCAN single point, 124 runs (spin-polarised): from 41 s (8 atoms, 600 k-points) to 5.8 min (16 atoms, 300 k-points) on 16 vCPUs (Intel Xeon), summing to 3.7 h.", "PBEsol+U single point, 4 runs (8 atoms, spin-polarised): from 6 s (54 k-points, light settings) to 10 s (96 k-points) on 4 vCPUs (Intel Xeon), summing to 35 s.", "PBEsol+U search for the lowest filling of the orbitals, 2 runs (8 atoms, 36 k-points, spin-polarised, light settings): 10 to 33 s each on 4 vCPUs (Intel Xeon).", "PBEsol+U relaxation, 2 runs (8 atoms, spin-polarised): 11 s (96 k-points, 9 steps) and 38 s (420 k-points, 2 steps) on 16 vCPUs (Intel Xeon).", "PBEsol+U single point with band energies, 3 runs (8 atoms, 420 k-points, spin-polarised): from 14 s (bands at 59 k-points) to 34 s (bands at 331 k-points) on 16 vCPUs (Intel Xeon), summing to 62 s.", "PBEsol+U DFPT permittivity and Born charges with their ground state (8 atoms, 168 k-points, further k-points of its own for the field's response, spin-polarised): 2.1 min on 16 vCPUs (Intel Xeon).", "phonopy, phonon spectrum and thermal properties from given force constants (8 atoms): 3 s on 4 vCPUs (Intel Xeon).", "phonopy, phonon density of states from given force constants (8 atoms): 2 s on 4 vCPUs (Intel Xeon).", "phonopy, phonon dispersion from given force constants (8 atoms): 1 s on 4 vCPUs (Intel Xeon).", "Together these used 60 vCPU-hours."]}}